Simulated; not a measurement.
{"material": "amorphous Hf₀.₇Sm₀.₃O₁.₈₅ on GaN", "family": "amorphous insulators on GaN and silicon carbide", "design": {"channel": "GaN", "host": "Hf", "guest": "Sm", "share": 0.3, "nitrogen": 0}, "what": "one periodic stack of amorphous Hf₀.₇Sm₀.₃O₁.₈₅ and GaN(0001), with two interfaces", "formula": "Ga120Hf24Sm10H18N120O72", "method": "Quenched from the melt with the learned potential PET-MAD, and partly relaxed in r²SCAN (our DFT code) with the channel's inner planes held. The barriers use this stack's line-up, HSE06 edges for the channel, and dielectric-dependent PBE0 edges for the vibrating glass. The channel is two mirrored halves, whose backs are capped with hydrogen and face each other across a gap.", "check_against_measurements": {"summary": "Barriers for holes were compared with 18 photoemission values from three groups, mostly of simple oxides on GaN. A change of insulator within one group's values was 0.63 eV off, against 1.03 eV for predicting no change, but among the metal oxides alone it was hardly better than predicting no change. Barriers for electrons failed the same check (1.6 eV off, no better than no change), and oxynitrides, the interface's own dipole and the other properties are unchecked.", "properties": {"barrier for holes": {"bar": "missed, with an error in a change of 0.63 eV, where 0.5 was allowed and predicting no change gives 1.03", "least_change_taken_as_resolved": "0.65 eV"}}, "failed": {"barrier for electrons": "an error in a change of 1.63 eV, against a bar of 0.50 and 1.60 for predicting no change"}}, "known_limit": "Against 12 measured cases on GaN and SiC, ten of this method's conduction edges were within about 0.8 eV, as often high as low. MgO's was about 3 eV too low, and that of an oxide of Al and Ti 1.5 eV too high. So a change in the barrier for electrons between insulators was no better than predicting none. Where our DFT code holds a lanthanide's 4f shell in the core, it uses pslibrary's PAW files with an added f projector. That projector was set by agreement with VASP, so a repeat in VASP isn't wholly independent.", "caveats": ["The learned potential treated Sm as Y. DFT has Sm with its 4f shell in the core, so the edges leave out any 4f levels.", "By our own rule, a cell is partly crystallised if its cations' strongest Bragg peak is over half a perfect crystal's. Glassy ones have 0.15 to 0.4 of it, and some lie between.", "The hybrid's gaps of these glasses can miss those of real films by about 2 eV either way. Silica's is 9.9 eV against a measured 8.9 (Afanas'ev and Stesmans, 2000), and MgO's barriers on GaN are 2.3 eV for holes and 0.1 for electrons, against a measured 1.2 and 2.8 (Supardan and colleagues, 2019)."], "against_photoemission": "This very pair wasn't compared. In the check's HfO₂ on GaN, the barrier for holes is 0.31 eV above the median of 2 series of measurements (whose values span 1.3 eV). This design may miss by another amount.", "quench_ps": 13.8, "partly_crystallised": false, "strongest_bragg_peak_of_the_cations": 0.315, "barriers_ev": {"electrons": 2.339, "holes": 0.546}, "r2scan_gap_at_one_k_point_ev": 2.326, "largest_force_left_ev_angstrom": 0.054, "structure_from_learned_potential": {"lattice_angstrom": [[9.567, 5.524, 0.0], [-9.567, 5.524, 0.0], [0.0, 0.0, 44.649]], "sites_fractional": [["Ga", 0.0045, 0.5053, 0.6329], ["Ga", 0.1659, 0.8359, 0.6279], ["Ga", 0.9975, 0.9988, 0.6279], ["Ga", 0.1646, 0.3366, 0.6262], ["Ga", 0.332, 0.6676, 0.6275], ["Ga", 0.3335, 0.1685, 0.6195], ["Ga", 0.4938, 0.5001, 0.6268], ["Ga", 0.6671, 0.8323, 0.6296], ["Ga", 0.5095, 0.9998, 0.6273], ["Ga", 0.6658, 0.3321, 0.6294], ["Ga", 0.8398, 0.6703, 0.6279], ["Ga", 0.8363, 0.1656, 0.6303], ["N", 0.1661, 0.6697, 0.614], ["N", 0.3392, 0.0024, 0.6145], ["N", 0.1655, 0.1674, 0.6131], ["N", 0.3305, 0.5015, 0.6123], ["N", 0.5011, 0.8309, 0.6136], ["N", 0.5008, 0.3361, 0.6132], ["N", 0.6673, 0.6652, 0.6148], ["N", 0.8318, 0.9985, 0.6139], ["N", 0.6722, 0.1694, 0.6141], ["N", 0.8339, 0.4991, 0.6158], ["N", 0.0025, 0.8369, 0.6128], ["N", 0.9964, 0.3359, 0.6147], ["Ga", 0.1657, 0.6658, 0.5706], ["Ga", 0.334, 0.998, 0.5694], ["Ga", 0.1643, 0.1666, 0.5689], ["Ga", 0.3329, 0.5005, 0.5694], ["Ga", 0.5004, 0.8323, 0.5701], ["Ga", 0.5027, 0.3358, 0.5691], ["Ga", 0.6675, 0.6675, 0.5707], ["Ga", 0.8325, 0.9999, 0.5705], ["Ga", 0.6685, 0.1676, 0.5706], ["Ga", 0.8345, 0.5, 0.5714], ["Ga", 0.0001, 0.8337, 0.5697], ["Ga", 0.9981, 0.3341, 0.571], ["N", 0.0, 0.5, 0.5559], ["N", 0.1667, 0.8333, 0.5559], ["N", 0.0, 0.0, 0.5559], ["N", 0.1667, 0.3333, 0.5559], ["N", 0.3333, 0.6667, 0.5559], ["N", 0.3333, 0.1667, 0.5559], ["N", 0.5, 0.5, 0.5559], ["N", 0.6667, 0.8333, 0.5559], ["N", 0.5, 0.0, 0.5559], ["N", 0.6667, 0.3333, 0.5559], ["N", 0.8333, 0.6667, 0.5559], ["N", 0.8333, 0.1667, 0.5559], ["Ga", 0.0, 0.5, 0.5121], ["Ga", 0.1667, 0.8333, 0.5121], ["Ga", 0.0, 0.0, 0.5121], ["Ga", 0.1667, 0.3333, 0.5121], ["Ga", 0.3333, 0.6667, 0.5121], ["Ga", 0.3333, 0.1667, 0.5121], ["Ga", 0.5, 0.5, 0.5121], ["Ga", 0.6667, 0.8333, 0.5121], ["Ga", 0.5, 0.0, 0.5121], ["Ga", 0.6667, 0.3333, 0.5121], ["Ga", 0.8333, 0.6667, 0.5121], ["Ga", 0.8333, 0.1667, 0.5121], ["N", 0.1667, 0.6667, 0.4977], ["N", 0.3333, 1.0, 0.4977], ["N", 0.1667, 0.1667, 0.4977], ["N", 0.3333, 0.5, 0.4977], ["N", 0.5, 0.8333, 0.4977], ["N", 0.5, 0.3333, 0.4977], ["N", 0.6667, 0.6667, 0.4977], ["N", 0.8333, 1.0, 0.4977], ["N", 0.6667, 0.1667, 0.4977], ["N", 0.8333, 0.5, 0.4977], ["N", 0.0, 0.8333, 0.4977], ["N", 1.0, 0.3333, 0.4977], ["Ga", 0.1667, 0.6667, 0.4539], ["Ga", 0.3333, 1.0, 0.4539], ["Ga", 0.1667, 0.1667, 0.4539], ["Ga", 0.3333, 0.5, 0.4539], ["Ga", 0.5, 0.8333, 0.4539], ["Ga", 0.5, 0.3333, 0.4539], ["Ga", 0.6667, 0.6667, 0.4539], ["Ga", 0.8333, 1.0, 0.4539], ["Ga", 0.6667, 0.1667, 0.4539], ["Ga", 0.8333, 0.5, 0.4539], ["Ga", 0.0, 0.8333, 0.4539], ["Ga", 1.0, 0.3333, 0.4539], ["N", 0.0, 0.5, 0.4396], ["N", 0.1667, 0.8333, 0.4396], ["N", 0.0, 0.0, 0.4396], ["N", 0.1667, 0.3333, 0.4396], ["N", 0.3333, 0.6667, 0.4396], ["N", 0.3333, 0.1667, 0.4396], ["N", 0.5, 0.5, 0.4396], ["N", 0.6667, 0.8333, 0.4396], ["N", 0.5, 0.0, 0.4396], ["N", 0.6667, 0.3333, 0.4396], ["N", 0.8333, 0.6667, 0.4396], ["N", 0.8333, 0.1667, 0.4396], ["Ga", 0.0, 0.5, 0.3957], ["Ga", 0.1667, 0.8333, 0.3957], ["Ga", 0.0, 0.0, 0.3957], ["Ga", 0.1667, 0.3333, 0.3957], ["Ga", 0.3333, 0.6667, 0.3957], ["Ga", 0.3333, 0.1667, 0.3957], ["Ga", 0.5, 0.5, 0.3957], ["Ga", 0.6667, 0.8333, 0.3957], ["Ga", 0.5, 0.0, 0.3957], ["Ga", 0.6667, 0.3333, 0.3957], ["Ga", 0.8333, 0.6667, 0.3957], ["Ga", 0.8333, 0.1667, 0.3957], ["N", 0.1667, 0.6667, 0.3814], ["N", 0.3333, 1.0, 0.3814], ["N", 0.1667, 0.1667, 0.3814], ["N", 0.3333, 0.5, 0.3814], ["N", 0.5, 0.8333, 0.3814], ["N", 0.5, 0.3333, 0.3814], ["N", 0.6667, 0.6667, 0.3814], ["N", 0.8333, 1.0, 0.3814], ["N", 0.6667, 0.1667, 0.3814], ["N", 0.8333, 0.5, 0.3814], ["N", 0.0, 0.8333, 0.3814], ["N", 1.0, 0.3333, 0.3814], ["H", 0.3333, 1.0, 0.3586], ["H", 0.1667, 0.1667, 0.3586], ["H", 0.3333, 0.5, 0.3586], ["H", 0.5, 0.8333, 0.3586], ["H", 0.6667, 0.6667, 0.3586], ["H", 0.6667, 0.1667, 0.3586], ["H", 0.8333, 0.5, 0.3586], ["H", 0.0, 0.8333, 0.3586], ["H", 1.0, 0.3333, 0.3586], ["Ga", 0.9941, 0.4939, 0.0003], ["Ga", 0.1651, 0.8326, 0.9997], ["Ga", 0.9953, 0.9995, 0.0031], ["Ga", 0.1657, 0.3337, 0.9994], ["Ga", 0.3308, 0.6646, 0.9993], ["Ga", 0.3306, 0.1638, 0.9985], ["Ga", 0.4966, 0.4975, 0.999], ["Ga", 0.6657, 0.8307, 0.0012], ["Ga", 0.4988, 0.9996, 0.0036], ["Ga", 0.6627, 0.3287, 0.9994], ["Ga", 0.834, 0.6676, 0.9996], ["Ga", 0.8299, 0.1612, 0.002], ["N", 0.163, 0.6632, 0.0131], ["N", 0.3292, 0.9973, 0.0149], ["N", 0.1662, 0.1671, 0.0139], ["N", 0.3334, 0.5009, 0.0143], ["N", 0.4971, 0.8295, 0.0148], ["N", 0.4975, 0.3321, 0.0133], ["N", 0.665, 0.6628, 0.014], ["N", 0.8277, 0.9962, 0.0163], ["N", 0.6662, 0.1665, 0.0157], ["N", 0.829, 0.4983, 0.0136], ["N", 0.9991, 0.8322, 0.0149], ["N", 0.9979, 0.3302, 0.0146], ["Ga", 0.1665, 0.6664, 0.0576], ["Ga", 0.332, 0.9998, 0.0584], ["Ga", 0.1676, 0.1675, 0.0579], ["Ga", 0.3339, 0.5004, 0.0579], ["Ga", 0.4995, 0.8322, 0.0585], ["Ga", 0.4998, 0.3333, 0.0575], ["Ga", 0.6664, 0.6657, 0.0579], ["Ga", 0.8323, 0.9995, 0.0593], ["Ga", 0.6672, 0.1674, 0.0589], ["Ga", 0.8325, 0.4998, 0.0578], ["Ga", 1.0, 0.8326, 0.0584], ["Ga", 0.0003, 0.3332, 0.0582], ["N", 0.0, 0.5, 0.0725], ["N", 0.1667, 0.8333, 0.0725], ["N", 0.0, 0.0, 0.0725], ["N", 0.1667, 0.3333, 0.0725], ["N", 0.3333, 0.6667, 0.0725], ["N", 0.3333, 0.1667, 0.0725], ["N", 0.5, 0.5, 0.0725], ["N", 0.6667, 0.8333, 0.0725], ["N", 0.5, 0.0, 0.0725], ["N", 0.6667, 0.3333, 0.0725], ["N", 0.8333, 0.6667, 0.0725], ["N", 0.8333, 0.1667, 0.0725], ["Ga", 0.0, 0.5, 0.1163], ["Ga", 0.1667, 0.8333, 0.1163], ["Ga", 0.0, 0.0, 0.1163], ["Ga", 0.1667, 0.3333, 0.1163], ["Ga", 0.3333, 0.6667, 0.1163], ["Ga", 0.3333, 0.1667, 0.1163], ["Ga", 0.5, 0.5, 0.1163], ["Ga", 0.6667, 0.8333, 0.1163], ["Ga", 0.5, 0.0, 0.1163], ["Ga", 0.6667, 0.3333, 0.1163], ["Ga", 0.8333, 0.6667, 0.1163], ["Ga", 0.8333, 0.1667, 0.1163], ["N", 0.1667, 0.6667, 0.1307], ["N", 0.3333, 1.0, 0.1307], ["N", 0.1667, 0.1667, 0.1307], ["N", 0.3333, 0.5, 0.1307], ["N", 0.5, 0.8333, 0.1307], ["N", 0.5, 0.3333, 0.1307], ["N", 0.6667, 0.6667, 0.1307], ["N", 0.8333, 1.0, 0.1307], ["N", 0.6667, 0.1667, 0.1307], ["N", 0.8333, 0.5, 0.1307], ["N", 0.0, 0.8333, 0.1307], ["N", 1.0, 0.3333, 0.1307], ["Ga", 0.1667, 0.6667, 0.1745], ["Ga", 0.3333, 1.0, 0.1745], ["Ga", 0.1667, 0.1667, 0.1745], ["Ga", 0.3333, 0.5, 0.1745], ["Ga", 0.5, 0.8333, 0.1745], ["Ga", 0.5, 0.3333, 0.1745], ["Ga", 0.6667, 0.6667, 0.1745], ["Ga", 0.8333, 1.0, 0.1745], ["Ga", 0.6667, 0.1667, 0.1745], ["Ga", 0.8333, 0.5, 0.1745], ["Ga", 0.0, 0.8333, 0.1745], ["Ga", 1.0, 0.3333, 0.1745], ["N", 0.0, 0.5, 0.1888], ["N", 0.1667, 0.8333, 0.1888], ["N", 0.0, 0.0, 0.1888], ["N", 0.1667, 0.3333, 0.1888], ["N", 0.3333, 0.6667, 0.1888], ["N", 0.3333, 0.1667, 0.1888], ["N", 0.5, 0.5, 0.1888], ["N", 0.6667, 0.8333, 0.1888], ["N", 0.5, 0.0, 0.1888], ["N", 0.6667, 0.3333, 0.1888], ["N", 0.8333, 0.6667, 0.1888], ["N", 0.8333, 0.1667, 0.1888], ["Ga", 0.0, 0.5, 0.2327], ["Ga", 0.1667, 0.8333, 0.2327], ["Ga", 0.0, 0.0, 0.2327], ["Ga", 0.1667, 0.3333, 0.2327], ["Ga", 0.3333, 0.6667, 0.2327], ["Ga", 0.3333, 0.1667, 0.2327], ["Ga", 0.5, 0.5, 0.2327], ["Ga", 0.6667, 0.8333, 0.2327], ["Ga", 0.5, 0.0, 0.2327], ["Ga", 0.6667, 0.3333, 0.2327], ["Ga", 0.8333, 0.6667, 0.2327], ["Ga", 0.8333, 0.1667, 0.2327], ["N", 0.1667, 0.6667, 0.247], ["N", 0.3333, 1.0, 0.247], ["N", 0.1667, 0.1667, 0.247], ["N", 0.3333, 0.5, 0.247], ["N", 0.5, 0.8333, 0.247], ["N", 0.5, 0.3333, 0.247], ["N", 0.6667, 0.6667, 0.247], ["N", 0.8333, 1.0, 0.247], ["N", 0.6667, 0.1667, 0.247], ["N", 0.8333, 0.5, 0.247], ["N", 0.0, 0.8333, 0.247], ["N", 1.0, 0.3333, 0.247], ["H", 0.3333, 1.0, 0.2699], ["H", 0.1667, 0.1667, 0.2699], ["H", 0.3333, 0.5, 0.2699], ["H", 0.5, 0.8333, 0.2699], ["H", 0.6667, 0.6667, 0.2699], ["H", 0.6667, 0.1667, 0.2699], ["H", 0.8333, 0.5, 0.2699], ["H", 0.0, 0.8333, 0.2699], ["H", 1.0, 0.3333, 0.2699], ["O", 0.0117, 0.0091, 0.6686], ["O", 0.7798, 0.8782, 0.8444], ["O", 0.8224, 0.8308, 0.91], ["Sm", 0.4723, 0.0227, 0.7601], ["O", 0.2865, 0.0624, 0.7782], ["O", 0.439, 0.9491, 0.907], ["Hf", 0.5946, 0.5055, 0.7594], ["O", 0.0262, 0.7575, 0.9009], ["O", 0.4288, 0.8533, 0.8506], ["Hf", 0.5084, 0.8522, 0.9364], ["Sm", 0.8909, 0.7627, 0.8642], ["Sm", 0.6651, 0.6321, 0.6927], ["O", 0.7071, 0.4981, 0.7253], ["O", 0.9673, 0.4751, 0.9588], ["Hf", 0.9193, 0.2286, 0.7604], ["O", 0.3623, 0.9228, 0.7144], ["O", 0.8582, 0.0539, 0.7281], ["O", 0.0479, 0.7067, 0.7186], ["O", 0.8301, 0.7962, 0.722], ["Hf", 0.1305, 0.9287, 0.8067], ["O", 0.8735, 0.3853, 0.7611], ["O", 0.2883, 0.2876, 0.83], ["O", 0.6858, 0.5495, 0.8977], ["O", 0.6584, 0.2955, 0.9583], ["O", 0.4004, 0.8199, 0.7802], ["Sm", 0.1007, 0.6411, 0.9273], ["Hf", 0.4879, 0.0631, 0.8643], ["O", 0.8387, 0.6908, 0.9575], ["Hf", 0.7379, 0.4201, 0.8787], ["O", 0.3401, 0.0513, 0.837], ["O", 0.9897, 0.3174, 0.7192], ["O", 0.16, 0.3354, 0.6668], ["O", 0.6885, 0.0701, 0.8508], ["O", 0.847, 0.1367, 0.6713], ["O", 0.4686, 0.4987, 0.6675], ["O", 0.4819, 0.5622, 0.7255], ["Hf", 0.2545, 0.1868, 0.747], ["O", 0.5085, 0.6827, 0.9101], ["Hf", 0.321, 0.4893, 0.9306], ["Hf", 0.0153, 0.8725, 0.9343], ["O", 0.3356, 0.6764, 0.9564], ["O", 0.6846, 0.9694, 0.9104], ["O", 0.0952, 0.0381, 0.7214], ["O", 0.5022, 0.9977, 0.9623], ["O", 0.6635, 0.8253, 0.6711], ["O", 0.1157, 0.7511, 0.8101], ["O", 0.1697, 0.8561, 0.6689], ["Sm", 0.8938, 0.4656, 0.7148], ["O", 0.1855, 0.3667, 0.9594], ["O", 0.6636, 0.2344, 0.9051], ["Hf", 0.3155, 0.4922, 0.6947], ["O", 0.3971, 0.1513, 0.8934], ["O", 0.7952, 0.0353, 0.7851], ["O", 0.8469, 0.5498, 0.8467], ["Hf", 0.8773, 0.0403, 0.9276], ["O", 0.3186, 0.6567, 0.6687], ["Hf", 0.5053, 0.1349, 0.6949], ["Sm", 0.2111, 0.1466, 0.8718], ["O", 0.9248, 0.4471, 0.8982], ["O", 0.1039, 0.2355, 0.7727], ["O", 0.6455, 0.1341, 0.7209], ["Sm", 0.2735, 0.7034, 0.8201], ["O", 0.5404, 0.0014, 0.668], ["O", 0.0626, 0.9513, 0.8461], ["O", 0.9645, 0.9889, 0.9627], ["Hf", 0.4794, 0.136, 0.933], ["O", 0.034, 0.2059, 0.8516], ["O", 0.1434, 0.824, 0.958], ["O", 0.245, 0.3507, 0.8959], ["O", 0.6207, 0.3013, 0.6692], ["O", 0.6579, 0.8235, 0.9595], ["Hf", 0.0857, 0.378, 0.8809], ["O", 0.6263, 0.6975, 0.7733], ["O", 0.3444, 0.1524, 0.9582], ["O", 0.2769, 0.6178, 0.7251], ["Hf", 0.6691, 0.6589, 0.9322], ["O", 0.0241, 0.5347, 0.6732], ["Sm", 0.6024, 0.8442, 0.87], ["Hf", 0.6818, 0.9833, 0.6981], ["O", 0.8605, 0.699, 0.6687], ["O", 0.9382, 0.227, 0.9089], ["Hf", 0.1732, 0.3574, 0.8114], ["O", 0.3026, 0.5454, 0.7909], ["Hf", 0.4328, 0.6842, 0.7569], ["Sm", 0.791, 0.3793, 0.806], ["O", 0.6567, 0.4624, 0.7963], ["O", 0.2293, 0.3093, 0.7169], ["Hf", 0.8011, 0.8808, 0.7599], ["O", 0.414, 0.1875, 0.7256], ["O", 0.1572, 0.4892, 0.8426], ["O", 0.2087, 0.5547, 0.9054], ["O", 0.5908, 0.8596, 0.7344], ["Hf", 0.0313, 0.1767, 0.6971], ["Hf", 0.8296, 0.3035, 0.9346], ["Hf", 0.0079, 0.853, 0.6978], ["O", 0.5985, 0.1868, 0.7898], ["Hf", 0.2241, 0.7392, 0.6974], ["O", 0.9606, 0.8964, 0.7832], ["Hf", 0.8472, 0.0798, 0.8297], ["Sm", 0.4565, 0.2549, 0.8099], ["O", 0.4053, 0.3531, 0.7706], ["O", 0.8288, 0.1503, 0.9604], ["O", 0.6126, 0.2785, 0.848], ["O", 0.0602, 0.0443, 0.9096], ["O", 0.4968, 0.5117, 0.9563], ["O", 0.9412, 0.2833, 0.8074]]}, "structure_after_r2scan": {"lattice_angstrom": [[9.567, 5.524, 0.0], [-9.567, 5.524, 0.0], [0.0, 0.0, 44.649]], "sites_fractional": [["Ga", 0.0067, 0.5069, 0.6323], ["Ga", 0.1659, 0.8364, 0.628], ["Ga", 0.9976, 0.9991, 0.6277], ["Ga", 0.1645, 0.3372, 0.6262], ["Ga", 0.3326, 0.6688, 0.6277], ["Ga", 0.333, 0.1684, 0.62], ["Ga", 0.4913, 0.4991, 0.6267], ["Ga", 0.6672, 0.8332, 0.6295], ["Ga", 0.5096, 0.0009, 0.6269], ["Ga", 0.6685, 0.3345, 0.6294], ["Ga", 0.8414, 0.671, 0.6278], ["Ga", 0.8367, 0.1663, 0.6301], ["N", 0.1677, 0.6717, 0.6137], ["N", 0.3393, 0.0028, 0.6143], ["N", 0.1657, 0.1681, 0.6131], ["N", 0.3297, 0.5023, 0.6121], ["N", 0.5018, 0.8322, 0.6135], ["N", 0.5012, 0.336, 0.6135], ["N", 0.667, 0.6649, 0.6151], ["N", 0.832, 0.9989, 0.6137], ["N", 0.6727, 0.171, 0.614], ["N", 0.8358, 0.5006, 0.6153], ["N", 0.0031, 0.8377, 0.6126], ["N", 0.9967, 0.3363, 0.6144], ["Ga", 0.166, 0.6661, 0.5706], ["Ga", 0.334, 0.998, 0.5696], ["Ga", 0.1643, 0.1667, 0.5691], ["Ga", 0.3326, 0.5007, 0.5694], ["Ga", 0.5004, 0.8324, 0.5702], ["Ga", 0.5027, 0.3357, 0.5694], ["Ga", 0.6675, 0.6674, 0.5709], ["Ga", 0.8324, 1.0, 0.5705], ["Ga", 0.6688, 0.168, 0.5706], ["Ga", 0.8347, 0.5001, 0.5714], ["Ga", 0.0002, 0.8338, 0.5698], ["Ga", 0.9981, 0.3341, 0.571], ["N", 0.0, 0.5, 0.5559], ["N", 0.1667, 0.8333, 0.5559], ["N", 0.0, 0.0, 0.5559], ["N", 0.1667, 0.3333, 0.5559], ["N", 0.3333, 0.6667, 0.5559], ["N", 0.3333, 0.1667, 0.5559], ["N", 0.5, 0.5, 0.5559], ["N", 0.6667, 0.8333, 0.5559], ["N", 0.5, 0.0, 0.5559], ["N", 0.6667, 0.3333, 0.5559], ["N", 0.8333, 0.6667, 0.5559], ["N", 0.8333, 0.1667, 0.5559], ["Ga", 0.0, 0.5, 0.5121], ["Ga", 0.1667, 0.8333, 0.5121], ["Ga", 0.0, 0.0, 0.5121], ["Ga", 0.1667, 0.3333, 0.5121], ["Ga", 0.3333, 0.6667, 0.5121], ["Ga", 0.3333, 0.1667, 0.5121], ["Ga", 0.5, 0.5, 0.5121], ["Ga", 0.6667, 0.8333, 0.5121], ["Ga", 0.5, 0.0, 0.5121], ["Ga", 0.6667, 0.3333, 0.5121], ["Ga", 0.8333, 0.6667, 0.5121], ["Ga", 0.8333, 0.1667, 0.5121], ["N", 0.1667, 0.6667, 0.4977], ["N", 0.3333, 1.0, 0.4977], ["N", 0.1667, 0.1667, 0.4977], ["N", 0.3333, 0.5, 0.4977], ["N", 0.5, 0.8333, 0.4977], ["N", 0.5, 0.3333, 0.4977], ["N", 0.6667, 0.6667, 0.4977], ["N", 0.8333, 1.0, 0.4977], ["N", 0.6667, 0.1667, 0.4977], ["N", 0.8333, 0.5, 0.4977], ["N", 0.0, 0.8333, 0.4977], ["N", 1.0, 0.3333, 0.4977], ["Ga", 0.1667, 0.6667, 0.4539], ["Ga", 0.3333, 1.0, 0.4539], ["Ga", 0.1667, 0.1667, 0.4539], ["Ga", 0.3333, 0.5, 0.4539], ["Ga", 0.5, 0.8333, 0.4539], ["Ga", 0.5, 0.3333, 0.4539], ["Ga", 0.6667, 0.6667, 0.4539], ["Ga", 0.8333, 1.0, 0.4539], ["Ga", 0.6667, 0.1667, 0.4539], ["Ga", 0.8333, 0.5, 0.4539], ["Ga", 0.0, 0.8333, 0.4539], ["Ga", 1.0, 0.3333, 0.4539], ["N", 0.0, 0.5, 0.4396], ["N", 0.1667, 0.8333, 0.4396], ["N", 0.0, 0.0, 0.4396], ["N", 0.1667, 0.3333, 0.4396], ["N", 0.3333, 0.6667, 0.4396], ["N", 0.3333, 0.1667, 0.4396], ["N", 0.5, 0.5, 0.4396], ["N", 0.6667, 0.8333, 0.4396], ["N", 0.5, 0.0, 0.4396], ["N", 0.6667, 0.3333, 0.4396], ["N", 0.8333, 0.6667, 0.4396], ["N", 0.8333, 0.1667, 0.4396], ["Ga", 0.0, 0.5, 0.3957], ["Ga", 0.1667, 0.8333, 0.3957], ["Ga", 0.0, 0.0, 0.3957], ["Ga", 0.1667, 0.3333, 0.3957], ["Ga", 0.3333, 0.6667, 0.3957], ["Ga", 0.3333, 0.1667, 0.3957], ["Ga", 0.5, 0.5, 0.3957], ["Ga", 0.6667, 0.8333, 0.3957], ["Ga", 0.5, 0.0, 0.3957], ["Ga", 0.6667, 0.3333, 0.3957], ["Ga", 0.8333, 0.6667, 0.3957], ["Ga", 0.8333, 0.1667, 0.3957], ["N", 0.1667, 0.6667, 0.3814], ["N", 0.3333, 1.0, 0.3814], ["N", 0.1667, 0.1667, 0.3814], ["N", 0.3333, 0.5, 0.3814], ["N", 0.5, 0.8333, 0.3814], ["N", 0.5, 0.3333, 0.3814], ["N", 0.6667, 0.6667, 0.3814], ["N", 0.8333, 1.0, 0.3814], ["N", 0.6667, 0.1667, 0.3814], ["N", 0.8333, 0.5, 0.3814], ["N", 0.0, 0.8333, 0.3814], ["N", 1.0, 0.3333, 0.3814], ["H", 0.3333, 1.0, 0.3586], ["H", 0.1667, 0.1667, 0.3586], ["H", 0.3333, 0.5, 0.3586], ["H", 0.5, 0.8333, 0.3586], ["H", 0.6667, 0.6667, 0.3586], ["H", 0.6667, 0.1667, 0.3586], ["H", 0.8333, 0.5, 0.3586], ["H", 0.0, 0.8333, 0.3586], ["H", 1.0, 0.3333, 0.3586], ["Ga", 0.9954, 0.4942, 0.001], ["Ga", 0.1666, 0.8343, 0.0003], ["Ga", 0.9968, 0.9997, 0.003], ["Ga", 0.167, 0.3346, 0.9994], ["Ga", 0.3324, 0.6651, 0.9993], ["Ga", 0.3329, 0.1646, 0.9988], ["Ga", 0.4982, 0.4977, 0.9994], ["Ga", 0.6674, 0.8311, 0.0012], ["Ga", 0.5006, 0.9998, 0.0038], ["Ga", 0.6645, 0.3292, 0.9997], ["Ga", 0.8356, 0.6677, 0.9998], ["Ga", 0.8311, 0.1611, 0.0022], ["N", 0.1646, 0.6641, 0.0134], ["N", 0.3317, 0.9984, 0.0152], ["N", 0.1677, 0.1676, 0.0139], ["N", 0.3348, 0.5014, 0.0144], ["N", 0.4987, 0.8296, 0.0149], ["N", 0.4994, 0.3326, 0.0137], ["N", 0.6666, 0.6633, 0.0141], ["N", 0.8294, 0.9964, 0.0165], ["N", 0.6678, 0.1668, 0.016], ["N", 0.8303, 0.4987, 0.014], ["N", 0.0, 0.8326, 0.0152], ["N", 0.9991, 0.3301, 0.0148], ["Ga", 0.1668, 0.6665, 0.0577], ["Ga", 0.3325, 0.0001, 0.0584], ["Ga", 0.1677, 0.1677, 0.0578], ["Ga", 0.3339, 0.5005, 0.0578], ["Ga", 0.4996, 0.8321, 0.0584], ["Ga", 0.5, 0.3334, 0.0575], ["Ga", 0.6666, 0.6658, 0.0578], ["Ga", 0.8324, 0.9995, 0.0592], ["Ga", 0.6673, 0.1674, 0.0589], ["Ga", 0.8325, 0.4998, 0.0578], ["Ga", 0.9999, 0.8327, 0.0585], ["Ga", 0.0005, 0.333, 0.0582], ["N", 0.0, 0.5, 0.0725], ["N", 0.1667, 0.8333, 0.0725], ["N", 0.0, 0.0, 0.0725], ["N", 0.1667, 0.3333, 0.0725], ["N", 0.3333, 0.6667, 0.0725], ["N", 0.3333, 0.1667, 0.0725], ["N", 0.5, 0.5, 0.0725], ["N", 0.6667, 0.8333, 0.0725], ["N", 0.5, 0.0, 0.0725], ["N", 0.6667, 0.3333, 0.0725], ["N", 0.8333, 0.6667, 0.0725], ["N", 0.8333, 0.1667, 0.0725], ["Ga", 0.0, 0.5, 0.1163], ["Ga", 0.1667, 0.8333, 0.1163], ["Ga", 0.0, 0.0, 0.1163], ["Ga", 0.1667, 0.3333, 0.1163], ["Ga", 0.3333, 0.6667, 0.1163], ["Ga", 0.3333, 0.1667, 0.1163], ["Ga", 0.5, 0.5, 0.1163], ["Ga", 0.6667, 0.8333, 0.1163], ["Ga", 0.5, 0.0, 0.1163], ["Ga", 0.6667, 0.3333, 0.1163], ["Ga", 0.8333, 0.6667, 0.1163], ["Ga", 0.8333, 0.1667, 0.1163], ["N", 0.1667, 0.6667, 0.1307], ["N", 0.3333, 1.0, 0.1307], ["N", 0.1667, 0.1667, 0.1307], ["N", 0.3333, 0.5, 0.1307], ["N", 0.5, 0.8333, 0.1307], ["N", 0.5, 0.3333, 0.1307], ["N", 0.6667, 0.6667, 0.1307], ["N", 0.8333, 1.0, 0.1307], ["N", 0.6667, 0.1667, 0.1307], ["N", 0.8333, 0.5, 0.1307], ["N", 0.0, 0.8333, 0.1307], ["N", 1.0, 0.3333, 0.1307], ["Ga", 0.1667, 0.6667, 0.1745], ["Ga", 0.3333, 1.0, 0.1745], ["Ga", 0.1667, 0.1667, 0.1745], ["Ga", 0.3333, 0.5, 0.1745], ["Ga", 0.5, 0.8333, 0.1745], ["Ga", 0.5, 0.3333, 0.1745], ["Ga", 0.6667, 0.6667, 0.1745], ["Ga", 0.8333, 1.0, 0.1745], ["Ga", 0.6667, 0.1667, 0.1745], ["Ga", 0.8333, 0.5, 0.1745], ["Ga", 0.0, 0.8333, 0.1745], ["Ga", 1.0, 0.3333, 0.1745], ["N", 0.0, 0.5, 0.1888], ["N", 0.1667, 0.8333, 0.1888], ["N", 0.0, 0.0, 0.1888], ["N", 0.1667, 0.3333, 0.1888], ["N", 0.3333, 0.6667, 0.1888], ["N", 0.3333, 0.1667, 0.1888], ["N", 0.5, 0.5, 0.1888], ["N", 0.6667, 0.8333, 0.1888], ["N", 0.5, 0.0, 0.1888], ["N", 0.6667, 0.3333, 0.1888], ["N", 0.8333, 0.6667, 0.1888], ["N", 0.8333, 0.1667, 0.1888], ["Ga", 0.0, 0.5, 0.2327], ["Ga", 0.1667, 0.8333, 0.2327], ["Ga", 0.0, 0.0, 0.2327], ["Ga", 0.1667, 0.3333, 0.2327], ["Ga", 0.3333, 0.6667, 0.2327], ["Ga", 0.3333, 0.1667, 0.2327], ["Ga", 0.5, 0.5, 0.2327], ["Ga", 0.6667, 0.8333, 0.2327], ["Ga", 0.5, 0.0, 0.2327], ["Ga", 0.6667, 0.3333, 0.2327], ["Ga", 0.8333, 0.6667, 0.2327], ["Ga", 0.8333, 0.1667, 0.2327], ["N", 0.1667, 0.6667, 0.247], ["N", 0.3333, 1.0, 0.247], ["N", 0.1667, 0.1667, 0.247], ["N", 0.3333, 0.5, 0.247], ["N", 0.5, 0.8333, 0.247], ["N", 0.5, 0.3333, 0.247], ["N", 0.6667, 0.6667, 0.247], ["N", 0.8333, 1.0, 0.247], ["N", 0.6667, 0.1667, 0.247], ["N", 0.8333, 0.5, 0.247], ["N", 0.0, 0.8333, 0.247], ["N", 1.0, 0.3333, 0.247], ["H", 0.3333, 1.0, 0.2699], ["H", 0.1667, 0.1667, 0.2699], ["H", 0.3333, 0.5, 0.2699], ["H", 0.5, 0.8333, 0.2699], ["H", 0.6667, 0.6667, 0.2699], ["H", 0.6667, 0.1667, 0.2699], ["H", 0.8333, 0.5, 0.2699], ["H", 0.0, 0.8333, 0.2699], ["H", 1.0, 0.3333, 0.2699], ["O", 0.0107, 0.0086, 0.6682], ["O", 0.7848, 0.8812, 0.8426], ["O", 0.8223, 0.8245, 0.9101], ["Sm", 0.4815, 0.0259, 0.7595], ["O", 0.2853, 0.0631, 0.778], ["O", 0.439, 0.945, 0.9079], ["Hf", 0.5931, 0.5118, 0.7605], ["O", 0.0405, 0.7655, 0.9005], ["O", 0.4265, 0.8542, 0.8515], ["Hf", 0.5114, 0.8502, 0.9363], ["Sm", 0.8982, 0.7624, 0.8631], ["Sm", 0.6609, 0.6217, 0.6915], ["O", 0.7032, 0.4976, 0.7272], ["O", 0.9704, 0.4733, 0.9599], ["Hf", 0.923, 0.2307, 0.7598], ["O", 0.37, 0.9291, 0.7124], ["O", 0.8569, 0.0557, 0.727], ["O", 0.0507, 0.7131, 0.7185], ["O", 0.8257, 0.7979, 0.7211], ["Hf", 0.1165, 0.925, 0.8028], ["O", 0.8877, 0.393, 0.7604], ["O", 0.2897, 0.2968, 0.8307], ["O", 0.6859, 0.5413, 0.8988], ["O", 0.664, 0.2966, 0.959], ["O", 0.3943, 0.8178, 0.7806], ["Sm", 0.1138, 0.6446, 0.9282], ["Hf", 0.4931, 0.0628, 0.8653], ["O", 0.841, 0.6866, 0.9579], ["Hf", 0.7416, 0.415, 0.8799], ["O", 0.3458, 0.0533, 0.8388], ["O", 0.9967, 0.3182, 0.7187], ["O", 0.1562, 0.3367, 0.6665], ["O", 0.6892, 0.0679, 0.8506], ["O", 0.8478, 0.1389, 0.6708], ["O", 0.4563, 0.4925, 0.6669], ["O", 0.4765, 0.5641, 0.7255], ["Hf", 0.2564, 0.1888, 0.7465], ["O", 0.5102, 0.6762, 0.9114], ["Hf", 0.3253, 0.4858, 0.9303], ["Hf", 0.0155, 0.869, 0.9344], ["O", 0.3372, 0.6759, 0.9568], ["O", 0.6856, 0.9643, 0.9102], ["O", 0.0949, 0.0386, 0.7214], ["O", 0.5085, 0.996, 0.9628], ["O", 0.663, 0.8278, 0.6708], ["O", 0.0928, 0.744, 0.8089], ["O", 0.1706, 0.8604, 0.6686], ["Sm", 0.8885, 0.4611, 0.7132], ["O", 0.1877, 0.3682, 0.9595], ["O", 0.6703, 0.2298, 0.906], ["Hf", 0.3097, 0.4931, 0.695], ["O", 0.4078, 0.1545, 0.8947], ["O", 0.7913, 0.0383, 0.784], ["O", 0.8549, 0.5457, 0.8486], ["Hf", 0.8772, 0.0363, 0.9278], ["O", 0.3232, 0.6635, 0.6686], ["Hf", 0.5137, 0.1452, 0.6942], ["Sm", 0.2167, 0.1435, 0.8718], ["O", 0.9309, 0.4451, 0.8992], ["O", 0.1069, 0.234, 0.7721], ["O", 0.6548, 0.1459, 0.7197], ["Sm", 0.2614, 0.704, 0.821], ["O", 0.5453, 0.0104, 0.6673], ["O", 0.0644, 0.9568, 0.8425], ["O", 0.9658, 0.9855, 0.9629], ["Hf", 0.4856, 0.1355, 0.934], ["O", 0.0298, 0.2039, 0.8519], ["O", 0.1479, 0.8313, 0.9591], ["O", 0.2468, 0.346, 0.8965], ["O", 0.6372, 0.3197, 0.67], ["O", 0.662, 0.8234, 0.9597], ["Hf", 0.0871, 0.373, 0.8814], ["O", 0.6182, 0.7014, 0.7734], ["O", 0.3517, 0.1548, 0.9589], ["O", 0.2715, 0.6197, 0.7251], ["Hf", 0.6714, 0.6544, 0.9325], ["O", 0.0336, 0.5421, 0.6722], ["Sm", 0.5994, 0.8318, 0.869], ["Hf", 0.6822, 0.9857, 0.6974], ["O", 0.8658, 0.6978, 0.6683], ["O", 0.9428, 0.2249, 0.91], ["Hf", 0.1716, 0.358, 0.811], ["O", 0.3002, 0.5448, 0.7905], ["Hf", 0.4256, 0.6838, 0.757], ["Sm", 0.8053, 0.3952, 0.8061], ["O", 0.6597, 0.4766, 0.7976], ["O", 0.2317, 0.3086, 0.716], ["Hf", 0.789, 0.8819, 0.7582], ["O", 0.4139, 0.1882, 0.7243], ["O", 0.1513, 0.4841, 0.8427], ["O", 0.2184, 0.5532, 0.9044], ["O", 0.5889, 0.867, 0.7349], ["Hf", 0.0336, 0.1763, 0.6967], ["Hf", 0.8359, 0.3031, 0.9354], ["Hf", 0.0065, 0.854, 0.698], ["O", 0.6104, 0.1991, 0.7891], ["Hf", 0.2259, 0.7442, 0.697], ["O", 0.9483, 0.8934, 0.781], ["Hf", 0.8466, 0.0798, 0.8289], ["Sm", 0.4599, 0.2586, 0.8109], ["O", 0.407, 0.3546, 0.7699], ["O", 0.8296, 0.147, 0.9609], ["O", 0.619, 0.2786, 0.8491], ["O", 0.0564, 0.0382, 0.9095], ["O", 0.5001, 0.5096, 0.9571], ["O", 0.9461, 0.2828, 0.8064]]}, "definitions": "The barrier for holes is the channel's valence edge less the insulator's, and that for electrons is the insulator's conduction edge less the channel's. By our own rule, the glass's valence edge passes over one filled level for every 20 anions, which in oxides usually puts it 0.2 to 0.7 eV under the highest, and with nitrogen can put it further. Its conduction edge passes over up to as many empty levels that are spread over fewer than ten atoms.", "run_times": ["r²SCAN and HSE06 on the channel's crystal in our DFT code (4 atoms): 11 s on 16 vCPUs (Intel Xeon).", "melt, quench and vibrations of the glass with PET-MAD, 6 runs (97 atoms): 1,700 to 1,896 s each on 4 vCPUs (AMD EPYC).", "r²SCAN relaxation of the glass in our DFT code, 6 runs (97 atoms): 146 to 876 s each on 16 vCPUs (AMD EPYC, Intel Xeon).", "levels of the glass in our DFT code, once with HSE06 and twice with dielectric-dependent PBE0, 6 runs (97 atoms): 410 to 712 s each on 16 vCPUs (AMD EPYC, Intel Xeon).", "melt and quench of the insulator on the channel with PET-MAD, 10 runs (274 atoms): 777 to 2,277 s each on 16 vCPUs (AMD EPYC, Intel Xeon).", "r²SCAN relaxation of the stack in our DFT code, 10 runs (364 atoms): 471 to 850 s each on 16 vCPUs (AMD EPYC, Intel Xeon)."]}